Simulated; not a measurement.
{"series": "O between two crystals of Ti-terminated C49 TiSi2(010)", "what_changes": "its amount", "about": "These values are gathered from the members' own records, and the series may have further members that aren't given here. A pair of members is compared in the methods that have both. The methods disagree on it if two put it in opposite orders, each by more than any stated margin, and it's otherwise too close to tell if one is within that margin. Signs are counted likewise. A percentage is null where the mean size is within the margin. Agreement between methods doesn't show that they're right.", "quantities": [{"quantity": "the specific resistance at 300 K, in fΩ m²", "methods_and_checks": ["Landauer transmission at zero bias between perfect leads, by plane-wave DFT, with every method on one structure. The value is 1/G − (1/G₁ + 1/G₂)/2, where G₁ and G₂ are the ballistic conductances of the two leads alone. A join with foreign atoms is in the lowest form that was found with the conductors' faces free to rearrange, and not as a process would leave it. Leads of one conductor are aligned or twinned, so their clean join has no ordinary grain boundary and little or no resistance, whereas two conductors' has its own. Its values can differ twofold between nearly tied forms, or between repeats. This method missed its lab check. On sharp joins of 27 pairs of elemental metals, the main method differed from the resistances measured in cold, mostly sputtered multilayers by a factor of 1.8 on average, with 16 too high, and several off by over threefold. A magnet counted by a quarter of the sum of its two spins' resistances. Without the 4 pairs that mix most in those samples the mean factor was 1.6. Where two pairs' measurements differ by over 75%, it ordered them rightly 83% of the time. Through a layer of h-BN it was many orders of magnitude under the one measurement, whose transferred sheet may not have been in clean contact. We found no usable measurement for a conducting liner, a residue or a compound's join."], "members": [{"member": "about 3 O atoms per nm²", "note": "It has 3.2 per nm². From the bottom up, the repeat's layers of atoms around the O are 10 Si / 5 Si + 5 Ti (over 0.8 Å) / 4 Ti + 3 Si + 2 O (over 0.9 Å) / 10 Si / 5 Ti, with 2.3, 2.2, 2.2 and 2.0 Å between their mean heights. The plane there that the fewest bonds between the leads' atoms cross has 75% as many as in the lower crystal, counting a bond as fading from 2.66 to 2.97 Å. In r²SCAN, PBEsol and LAK: a crystal's potential in the slab strays from its bulk's by over 0.15 eV somewhere, so the slab may be too short. Other forms, in r²SCAN: 10.5 (0.01 J/m² higher) and 12.2 (0.05 J/m² higher).", "r²SCAN": 11.6, "PBEsol": 10.6, "LAK": 11.7}, {"member": "about 7.5 O atoms per nm²", "note": "It has 8.0 per nm². From the bottom up, the repeat's layers of atoms around the O are 5 Ti / 5 Si / 5 Si + 1 Ti (over 0.6 Å) / 5 O + 5 Ti + 2 Si (over 1.2 Å) / 10 Si, with 0.7, 1.6, 1.9 and 2.5 Å between their mean heights. The plane there that the fewest bonds between the leads' atoms cross has 28% as many as in the lower crystal, counting a bond as fading from 2.66 to 2.97 Å. In r²SCAN, PBEsol and LAK: a crystal's potential in the slab strays from its bulk's by over 0.15 eV somewhere, so the slab may be too short. Other forms, in r²SCAN: 13 (0.00 J/m² higher) and 13.5 (0.02 J/m² higher).", "r²SCAN": 12.3, "PBEsol": 11.4, "LAK": 12.3}], "agreement": {"margin": 0.02, "all methods": {"on_each_member's_sign": {"agree": 2, "disagree": 0}, "on_each_pair's_order": {"agree": 1, "disagree": 0}}, "PBEsol against r²SCAN": {"on_each_member's_sign": {"agree": 2, "disagree": 0}, "on_each_pair's_order": {"agree": 1, "disagree": 0}, "mean_difference": -0.95, "mean_absolute_difference_as_percent_of_the_mean_size": 7.9, "mean_absolute_difference_in_changes_between_members_as_percent_of_their_mean_size": 14.3}, "LAK against r²SCAN": {"on_each_member's_sign": {"agree": 2, "disagree": 0}, "on_each_pair's_order": {"agree": 1, "disagree": 0}, "mean_difference": 0.05, "mean_absolute_difference_as_percent_of_the_mean_size": 0.4, "mean_absolute_difference_in_changes_between_members_as_percent_of_their_mean_size": 14.3}}}, {"quantity": "the least work of separation that was found, with the foreign atoms free to take either face, in J/m²", "methods_and_checks": ["Plane-wave DFT, at 0 K, with the other methods as single points. A join with foreign atoms is in the lowest form that was found with the conductors' faces free to rearrange, and not as a process would leave it. Leads of one conductor are aligned or twinned, so their clean join has no ordinary grain boundary and little or no resistance, whereas two conductors' has its own. Its values can differ twofold between nearly tied forms, or between repeats. The work of separation is the least that was found for a cut at the join, with the foreign atoms free to take any place on either face, so a fast crack may need more. The leads' atoms only relax after each such move, though that can rebuild a face. None comes from or goes to the bulk on parting, so the faces keep any vacancies of the join. Works of adhesion missed our lab check, on 12 similar pairs, nearly all with Cu. Clean cells at 0 K differed from the measurements, most of which were made hot, by 99% of their size on average (10 too high)."], "members": [{"member": "about 3 O atoms per nm²", "note": "It has 3.2 per nm². From the bottom up, the repeat's layers of atoms around the O are 10 Si / 5 Si + 5 Ti (over 0.8 Å) / 4 Ti + 3 Si + 2 O (over 0.9 Å) / 10 Si / 5 Ti, with 2.3, 2.2, 2.2 and 2.0 Å between their mean heights. The plane there that the fewest bonds between the leads' atoms cross has 75% as many as in the lower crystal, counting a bond as fading from 2.66 to 2.97 Å.", "r²SCAN": 2.38, "PBEsol": 2.67, "RPBE": 1.85}, {"member": "about 7.5 O atoms per nm²", "note": "It has 8.0 per nm². From the bottom up, the repeat's layers of atoms around the O are 5 Ti / 5 Si / 5 Si + 1 Ti (over 0.6 Å) / 5 O + 5 Ti + 2 Si (over 1.2 Å) / 10 Si, with 0.7, 1.6, 1.9 and 2.5 Å between their mean heights. The plane there that the fewest bonds between the leads' atoms cross has 28% as many as in the lower crystal, counting a bond as fading from 2.66 to 2.97 Å. On parting, 1 Ti of the leads moved by over 1 Å (up to 2.0), and the work includes whatever that rebuilding gains.", "r²SCAN": 1.38, "PBEsol": 1.53, "RPBE": 0.87}], "agreement": {"margin": 0.05, "all methods": {"on_each_member's_sign": {"agree": 2, "disagree": 0}, "on_each_pair's_order": {"agree": 1, "disagree": 0}}, "PBEsol against r²SCAN": {"on_each_member's_sign": {"agree": 2, "disagree": 0}, "on_each_pair's_order": {"agree": 1, "disagree": 0}, "mean_difference": 0.22, "mean_absolute_difference_as_percent_of_the_mean_size": 11.7, "mean_absolute_difference_in_changes_between_members_as_percent_of_their_mean_size": 14.0}, "RPBE against r²SCAN": {"on_each_member's_sign": {"agree": 2, "disagree": 0}, "on_each_pair's_order": {"agree": 1, "disagree": 0}, "mean_difference": -0.52, "mean_absolute_difference_as_percent_of_the_mean_size": 27.7, "mean_absolute_difference_in_changes_between_members_as_percent_of_their_mean_size": 2.0}}}]}